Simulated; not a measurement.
{"formula": "CsCoMo2O8", "space_group": "C2/m", "property": "effective masses", "method": {"name": "r²SCAN+U without spin–orbit coupling or phonons, as the bare bands' conductivity masses, averaged over each edge's carriers at 300 K", "program": "The DFT code and BoltzTraP2 26.3.1"}, "notes": ["A carrier's mass is the harmonic mean over directions.", "The distance to the next band is the least at one k-point, among the states within 0.1 eV of the edge.", "Values are capped at 50 mₑ. A heavier mass is only rough, and the interpolation's noise can make it far too light.", "Coordinates of k are in the reciprocal axes of the conventional cell.", "The remaining notes are on the crystal's structure and ground state.", "In a compound of low-spin Fe, Co or Ni without moments, the gap in r²SCAN+U can be too wide as well as too narrow."], "caution": "Some of these results are doubtful; see the notes after them.", "structure": {"cell": {"a": 8.869, "b": 5.585, "c": 8.518, "beta": 95.1}, "sites": [["Cs", "2a", 0, 0, 0], ["Co", "2c", 0, 0, 0.5], ["Mo", "4i", 0.3716, 0, 0.6781], ["O", "4i", 0.2111, 0, 0.5403], ["O", "4i", 0.3236, 0, 0.87], ["O", "8j", 0.0145, 0.2389, 0.344]], "relaxed_in": "r²SCAN+U (U = 2.3 eV on Co and 2.7 eV on Mo)", "starting_structure": "a calculated one from the Open Quantum Materials Database"}, "values": {"electron_mass_mₑ": 2.5, "electron_masses_by_direction_mₑ": {"along b": 0.96, "along a": 6.1, "normal to the ab plane": "over 50"}, "electron_density_of_states_mass_mₑ": 6.6, "effective_density_of_conduction_states_at_300_K_per_cm3": 4.2e+20, "conduction_bottom_at": "near k = (0.55, 0, 0.14)", "distance_to_the_next_conduction_band_eV": 0.31, "hole_mass_mₑ": 4.3, "hole_masses_by_direction_mₑ": {"along b": 1.6, "at 21° from c": 28, "at 20° from [101]": 36}, "hole_density_of_states_mass_mₑ": 13, "effective_density_of_valence_states_at_300_K_per_cm3": 1.2e+21, "valence_top_at": "zone-boundary point k = (0.5, 0.5, −0.5)", "distance_to_the_next_valence_band_eV": 0.09}, "ground_state": {"method": "r²SCAN+U", "program": "dft", "energy_above_hull_meV_per_atom": 28, "magnetic_order": "none"}, "notes_on_the_results": {"notes": ["Electrons, whose edge lies at a point near k = (0.55, 0, 0.14): 0.96 mₑ along b, 6.09 along a and 220 normal to the ab plane, with a harmonic mean of 2.48. Their density-of-states mass, with all bands and valleys, is 6.57 mₑ. At the edge's own wavevector, the next band lies 0.48 eV higher. Among the states within 0.1 eV of the edge, that vertical distance falls to about 0.31 eV.", "HSE06 puts the valence top at zone-boundary point k = (1, 0, 0), so the holes' masses may differ from these.", "The remaining notes are on the crystal's structure and ground state.", "In its magnetic order, a distortion shifts atoms by up to 0.03 Å, which is averaged out in the structure that is given."], "on_the_method": {"known_error": "We have no test on bands as narrow as its holes', whose masses depend strongly on the functional and the U, and whose real carriers often hop as small polarons."}}, "run_times": {"this_property": ["r²SCAN+U single point with band energies, 6 runs (12 atoms, 196 k-points): from 11 s (bands at 320 k-points) to 31 s (bands at 273 k-points) on 16 vCPUs, summing to 2.0 min.", "BoltzTraP2, band interpolation and Boltzmann transport (12 atoms, 6 bands, 670 irreducible k-points): 9 s on 4 vCPUs (AMD EPYC).", "Together these used 33 vCPU-minutes."]}}